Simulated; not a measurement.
{"formula": "Mg4In4Ga", "space_group": "I4/mmm", "property": "electric field gradients and quadrupole couplings", "method": {"name": "r²SCAN", "program": "dft", "known_error": "In our tests on 74 crystals, 83 quadrupole couplings of various elements lay typically 10% from the measured ones, and within 25% four times in five, though small ones can be far off."}, "notes": ["The gradients are for atoms at rest. Vzz is the tensor's principal value of largest size. A coupling is the size of eQVzz/h, for the isotope's tabulated quadrupole moment Q (Stone, IAEA, INDC(NDS)-0833, 2021).", "Spin–orbit coupling is left out, which can move the gradients at and beside In. In our tests it moved some heavy elements' by next to nothing, and Bi's in Bi₂Se₃ by over half."], "caution": "Some of these results are doubtful; see the notes after them.", "values": {"sites": {"Mg": {"Vzz_1e21_V_per_m2": -0.09, "asymmetry": 0.89, "isotope": "25Mg", "quadrupole_coupling_size_MHz": 0.419, "highest_NQR_line_MHz": 0.113}, "In": {"Vzz_1e21_V_per_m2": 2.62, "asymmetry": 0.51, "isotope": "115In", "quadrupole_coupling_size_MHz": 48.8, "highest_NQR_line_MHz": 7.97}, "Ga": {"Vzz_1e21_V_per_m2": 3.89, "asymmetry": 0.0, "Vzz_axis": "along c", "isotope": "69Ga", "quadrupole_coupling_size_MHz": 16.1, "highest_NQR_line_MHz": 8.05}}}, "structure": {"cell": {"a": 9.43, "c": 4.575}, "sites": [["Mg", "8i", 0.3266, 0, 0], ["In", "8h", 0.3334, 0.3334, 0], ["Ga", "2a", 0, 0, 0]], "relaxed_in": "r²SCAN", "starting_structure": "a calculated one from the Alexandria database"}, "ground_state": {"method": "r²SCAN", "program": "dft", "energy_above_hull_meV_per_atom": 70, "magnetic_order": "none"}, "notes_on_the_results": {"notes": ["By Löwdin's projections, Ga's p orbital along the axis of Vzz holds 0.58 electrons, and the two across it 0.82 each on average. These counts move charge from anions to cations, so they compare only between sites with like neighbours, and to about 0.03 electron. In our tests such counts followed large changes of a gradient, but not always those of about 10%.", "At Mg and In, a coarser mesh of k-points may change the gradient by up to a quarter, or by 0.04 × 10²¹ V/m² where it is small.", "Where the asymmetry is near 1, Vzz's sign and axis say little."]}, "run_times": {"this_property": ["r²SCAN single point with electric field gradients (9 atoms, 2,187 k-points): 8 s on 16 vCPUs (AMD EPYC).", "r²SCAN single point with electric field gradients (9 atoms, 1,029 k-points): 23 s on 4 vCPUs (AMD EPYC).", "r²SCAN single point (9 atoms, 648 k-points): 37 s on 4 vCPUs (Intel Xeon).", "Together these used 6.1 vCPU-minutes."]}}